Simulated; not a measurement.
{"formula": "NiO", "space_group": "Fm-3m", "property": "sound speeds, the Debye temperature, and rough estimates of the thermal conductivity", "method": {"name": "Christoffel's equation for sound, starting from the crystal as relaxed in r²SCAN+U (U = 2.4 eV on Ni)", "program": "dft", "run_in": "r²SCAN+U", "by_quantity": ["Debye temperature, longitudinal speed of sound, transverse speed of sound: r²SCAN+U, from the elastic constants"], "in_general": "The elastic constants, from strained cells in the ground state's own method, give the speeds and the Debye temperature. Cahill's model gives the conductivity of a glass, and Slack's formula a rough one for the crystal, with no scattering calculated and the anharmonicity guessed from Poisson's ratio. In our test on 51 measured crystals, with r²SCAN's elastic constants, Slack's was typically off by a factor of 2.6, either way. The ground state's own program gives the stresses. Our own scripts fit the elastic constants to them, and apply the published formulas."}, "structure": {"cell": {"a": 4.183}, "sites": [["Ni", "4a", 0, 0, 0], ["O", "4b", 0.5, 0.5, 0.5]], "relaxed_in": "r²SCAN+U (U = 2.4 eV on Ni)", "starting_structure": "a measured one from the Crystallography Open Database"}, "values": {"longitudinal_sound_speed_of_a_polycrystal_in_km/s": 7.25, "shear_sound_speed_of_a_polycrystal_in_km/s": 3.99, "Debye_mean_of_the_sound_speeds_in_km/s": 4.43, "highest_sound_speed_in_any_direction_in_km/s": 7.63, "lowest_sound_speed_in_any_direction_in_km/s": 3.68, "acoustic_impedance_of_a_polycrystal_in_MRayl": 49.2, "Debye_temperature_from_the_elastic_constants_in_K": 631, "least_lattice_thermal_conductivity_at_300_K_by_Cahill's_model_in_W/(m_K)": 1.48, "lattice_thermal_conductivity_at_300_K_by_Slack's_formula_in_W/(m_K)": 46.1}, "notes_on_the_results": {"notes": ["Sound, from the elastic constants by the DFT code's r²SCAN+U: in a polycrystal 7.25 km/s lengthwise and 3.99 in shear, from a bulk modulus of 213 GPa, a shear modulus of 108 GPa and a density of 6.78 g/cm³. Its acoustic impedance is 49.2 MRayl.", "The three waves' speeds in km/s are 7.63, 3.68 and 3.68 along a. Over all directions they range from 3.68 to 7.63.", "Debye temperature: 631 K, from a mean speed of 4.43 km/s, which is over the single crystal's directions and weights the slowest waves most.", "Cahill's model gives 1.48 W/(m K) at 300 K for the conductivity that its lattice would have as a glass, which is roughly the least that it could have.", "Slack's formula gives 46 W/(m K) at 300 K, for 2 atoms in the primitive cell and a Grüneisen parameter of 1.67, which is only guessed from Poisson's ratio, 0.28. No scattering of phonons was calculated."]}, "run_times": {"this_calculation": ["r²SCAN+U relaxation in a fixed cell for the elastic constants, 5 runs (4 atoms, 500 k-points, spin-polarised, 1 step): 12 to 43 s each on 4 vCPUs (Intel Xeon), summing to 1.7 min."]}}